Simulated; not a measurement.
{"formula": "Y3IrGe3", "space_group": "C2/m", "property": "Bader charges", "method": {"name": "r²SCAN, with Bader's analysis of the density", "program": "our DFT code", "known_error": "In our tests on over 100 crystals, our DFT code's and VASP's mean charges of an element differed by 0.01 e in the median, and by about 0.3 e at most, in perchlorates, where our DFT code's match a calculation with all the electrons."}, "notes": ["Sites are numbered by element in the order of the structure's list, and are given only where an element's atoms differ by 0.05 e or more.", "A Bader charge is not an oxidation state: in a salt it's usually smaller, and in an alloy it also counts how the atoms share the space.", "Our own script averages the atoms' charges, and gives any maximum of the density on a bond between two like atoms of a non-metal or metalloid to those atoms.", "Electrons between the atoms, as in an electride, count as an atom's unless the density has a maximum there.", "The values leave out spin–orbit coupling."], "values": {"mean_charges_e": {"Y": 1.62, "Ir": -1.61, "Ge": -1.08}, "charges_of_unlike_sites_e": {"Y1": 1.69, "Y2": 1.52, "Y3": 1.64, "Ge1": -0.36, "Ge2": -1.51, "Ge3": -1.37}, "mean_basin_volumes_Å3": {"Y": 16.3, "Ir": 25.4, "Ge": 24.9}}, "structure": {"cell": {"a": 10.587, "b": 4.272, "c": 13.98, "beta": 109.78}, "sites": [["Y", "4i", 0.0303, 0, 0.38], ["Y", "4i", 0.1026, 0, 0.9226], ["Y", "4i", 0.2427, 0, 0.2326], ["Ir", "4i", 0.2509, 0, 0.6114], ["Ge", "4i", 0.358, 0, 0.4619], ["Ge", "4i", 0.3817, 0, 0.9258], ["Ge", "4i", 0.4668, 0, 0.7683]], "relaxed_in": "r²SCAN", "starting_structure": "a calculated one from the Alexandria database"}, "ground_state": {"method": "r²SCAN", "program": "our DFT code", "energy_above_hull_meV_per_atom": 12, "magnetic_order": "none"}, "run_times": {"this_property": ["Our DFT code, r²SCAN single point with Bader charges (14 atoms, 288 k-points): 20 s on 16 vCPUs (AMD EPYC)."]}}